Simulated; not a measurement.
{"formula": "Ni3CuSi6", "space_group": "R-3m", "property": "relaxed structure and formation energy", "method": {"name": "r²SCAN", "program": "dft", "known_error": "On alloys and other crystals with few anions or none in our tests, it missed measured formation enthalpies by 0.05 eV per atom and volumes by 1.5% on average. Its competing phases and elements may have used any of our builds. Put on one zero, their energies agreed within 0.13 meV per atom in nine of ten, but about one magnetic run in fifty ended in another state."}, "notes": ["A learned potential took the relaxation's first steps, and DFT finished it. No distortion of lower symmetry was looked for, except any that an order of spins or orbitals brings, so the crystal may be unstable against one.", "The hull is built from a list of measured and predicted phases of these elements, in the same method. Most of those were relaxed by a learned potential and then loosely by DFT, which in a few left the potential's cell as it was.", "In our tests the cohesive energies of 22 transition metals missed by 0.4 eV per atom on average, and a compound carries its elements' errors in proportion.", "The states at the Fermi level are averaged over about 0.1 eV.", "A label such as Ni1 counts that element's sites, in the structure's order.", "The formation energy is relative to ferromagnetic fcc Ni, fcc Cu and diamond Si.", "Our list of phases has no other structure of this formula, so none was compared."], "structure": {"cell": {"a": 3.722, "c": 32.752}, "sites": [["Ni", "3a", 0, 0, 0], ["Ni", "6c", 0, 0, 0.4277], ["Cu", "3b", 0, 0, 0.5], ["Si", "6c", 0, 0, 0.0719], ["Si", "6c", 0, 0, 0.2093], ["Si", "6c", 0, 0, 0.3585]], "relaxed_in": "r²SCAN", "before_relaxation": {"source": "a guess, made by putting other elements into another crystal's structure, and relaxing or resizing it with learned potentials", "space_group": "R-3m", "cell": {"a": 3.717, "c": 32.886}, "sites": [["Ni", "3a", 0, 0, 0], ["Ni", "6c", 0, 0, 0.4278], ["Cu", "3b", 0, 0, 0.5], ["Si", "6c", 0, 0, 0.0719], ["Si", "6c", 0, 0, 0.2088], ["Si", "6c", 0, 0, 0.3588]]}}, "values": {"formation_energy_eV_per_atom": -0.312, "energy_above_hull_meV_per_atom": 12, "cohesive_energy_eV_per_atom": 4.9, "band_gap_eV": 0.0, "states_at_fermi_level_per_eV_per_atom": 0.16, "unenhanced_sommerfeld_coefficient_mJ_per_K2_per_mol_of_atoms": 0.38, "density_g_per_cm3": 5.17, "volume_Å3_per_atom": 13.1, "magnetic_order": "none", "dimensions_of_bonding": 3, "is_polar": false, "nearest_neighbours_Å": {"Ni–Si": 2.27, "Ni–Cu": 2.37}, "neighbours": {"Ni1": "8 Si (6 at 2.30 and 2 at 2.35 Å) [cube]", "Ni2": "7 Si (4 at 2.27 and 3 at 2.36 Å) and 1 Cu at 2.37 Å", "Cu": "2 Ni at 2.37 Å and 6 Si at 2.56 Å", "Si1": "4 Ni (3 at 2.27 and 1 at 2.35 Å) and 6 Si (3 at 2.64 and 3 at 2.74 Å)", "Si2": "3 Ni at 2.36 Å, 3 Cu at 2.56 Å and 3 Si at 2.74 Å", "Si3": "4 Ni (1 at 2.27 and 3 at 2.30 Å) and 6 Si (3 at 2.64 and 3 at 2.71 Å)"}, "shortest_distances_of_other_pairs_Å": {"Ni–Ni": 3.72, "Cu–Cu": 3.72}, "lowest_mixture_of_other_formulas": [{"formula": "NiSi2", "space_group": "Fm-3m", "share_of_atoms": 0.825, "formation_energy_eV_per_atom": -0.351, "structure_is_from": "the Materials Project"}, {"formula": "Cu4Si", "space_group": "P2_13", "share_of_atoms": 0.125, "formation_energy_eV_per_atom": -0.081, "structure_is_from": "our own calculations"}, {"formula": "NiSi", "space_group": "Pnma", "share_of_atoms": 0.05, "formation_energy_eV_per_atom": -0.475, "structure_is_from": "the Materials Project"}], "energy_above_that_mixture_meV_per_atom": 12}, "notes_on_the_results": {"notes": ["The relaxed crystal is itself among the listed phases, one built by analogy with a form of Ni₃AuSi₆.", "No lower state came from starting with parallel spins."]}, "run_times": {"relaxation_and_ground_state": ["The learned potential PET-OMat, first guess at the structure, which DFT may not use (10 atoms): 11 s on 4 vCPUs (AMD EPYC).", "r²SCAN single point, 5 runs (10 atoms): from 9 s (100 k-points, spin-polarised) to 21 s (784 k-points) on 4 vCPUs (AMD EPYC), summing to 77 s.", "r²SCAN relaxation, 2 runs (10 atoms): 8 s (432 k-points, 5 steps) and 11 s (784 k-points, 3 steps) on 16 vCPUs (AMD EPYC).", "r²SCAN single point with band energies (10 atoms, 432 k-points, bands at 160 k-points): 10 s on 16 vCPUs (AMD EPYC).", "Together these used 14 vCPU-minutes."]}}